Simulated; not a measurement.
{"formula": "RbBeGaBr4", "space_group": "P2_1/m", "property": "relaxed structure and formation energy", "method": {"name": "r²SCAN+rVV10", "program": "dft"}, "notes": ["A learned potential took the relaxation's first steps, and DFT finished it. No distortion of lower symmetry was looked for, except any that an order of spins or orbitals brings, so the crystal may be unstable against one.", "The hull is built from a list of measured and predicted phases of these elements, in the same method. Most of those were relaxed by a learned potential and then loosely by DFT, which in a few left the potential's cell as it was.", "A label such as Br1 counts that element's sites, in the structure's order.", "The formation energy is relative to bcc Rb, hcp Be, α-Ga and solid Br₂.", "Our list of phases has no other structure of this formula, so none was compared.", "The gap of a halide in r²SCAN+rVV10 is typically 25 to 35% too narrow, by our tests."], "structure": {"cell": {"a": 6.441, "b": 7.117, "c": 9.618, "beta": 111.95}, "sites": [["Rb", "2e", 0.1661, 0.25, 0.4052], ["Be", "2e", 0.6798, 0.25, 0.7891], ["Ga", "2e", 0.2964, 0.25, 0.9749], ["Br", "2e", 0.8739, 0.25, 0.0332], ["Br", "2e", 0.9076, 0.25, 0.668], ["Br", "4f", 0.5283, 0.4997, 0.2689]], "relaxed_in": "r²SCAN+rVV10", "before_relaxation": {"source": "a calculated one from the Alexandria database", "space_group": "P2_1/m", "cell": {"a": 6.894, "b": 7.386, "c": 9.536, "beta": 109.88}, "sites": [["Rb", "2e", 0.2036, 0.25, 0.4186], ["Be", "2e", 0.7, 0.25, 0.8018], ["Ga", "2e", 0.2766, 0.25, 0.9632], ["Br", "2e", 0.8868, 0.25, 0.0406], ["Br", "2e", 0.9045, 0.25, 0.6654], ["Br", "4f", 0.4986, 0.5096, 0.2505]]}}, "values": {"formation_energy_eV_per_atom": -1.239, "energy_above_hull_meV_per_atom": 47, "cohesive_energy_eV_per_atom": 3.19, "band_gap_eV": 3.45, "gap_is_direct": false, "least_direct_gap_eV": 3.49, "density_g_per_cm3": 3.93, "volume_Å3_per_atom": 29.21, "magnetic_order": "none", "dimensions_of_bonding": 3, "is_polar": false, "nearest_neighbours_Å": {"Be–Br": 2.17, "Ga–Br": 2.98, "Rb–Br": 3.36}, "neighbours": {"Rb": "10 Br (8 at 3.36 to 3.62 and 2 at 4.21 Å) and 1 Be at 3.93 Å [1 more Br at 4.49 Å]", "Be": "4 Br (2 at 2.17, 1 at 2.19 and 1 at 2.21 Å) [BeBr₄ tetrahedron]", "Ga": "7 Br at 2.98 to 3.55 Å and 1 Be at 3.55 Å [2 more Br at 3.72 Å]", "Br1": "1 Be at 2.21 Å, 2 Ga at 2.98 and 3.55 Å and 1 Rb at 3.36 Å", "Br2": "1 Be at 2.19 Å, 1 Ga at 3.08 Å and 3 Rb (1 at 3.51 and 2 at 3.62 Å)", "Br3": "1 Be at 2.17 Å, 2 Ga at 3.20 and 3.45 Å and 3 Rb (1 at 3.50, 1 at 3.55 and 1 at 4.21 Å)"}, "lowest_mixture_of_other_formulas": [{"formula": "RbBeBr3", "space_group": "C2/m", "share_of_atoms": 0.357, "formation_energy_eV_per_atom": -1.536, "structure_is_from": "OQMD"}, {"formula": "RbGaBr3", "space_group": "P2_1/c", "share_of_atoms": 0.357, "formation_energy_eV_per_atom": -1.383, "structure_is_from": "Alexandria"}, {"formula": "BeBr2", "space_group": "Ibam", "share_of_atoms": 0.214, "formation_energy_eV_per_atom": -1.137, "structure_is_from": "the Materials Project"}, {"formula": "Ga", "share_of_atoms": 0.071}], "energy_above_that_mixture_meV_per_atom": 47}, "notes_on_the_results": {"notes": ["Through its 4 Br, Be shares a face with 1 Ga, an edge with 1 Ga, and corners with 2 Ga. Through its 7 Br, Ga shares a face with 1 Be, edges with 1 Be and 2 Ga, and corners with 2 Be and 2 Ga. That count leaves out Rb.", "No moments survive from a start with parallel spins.", "The band gap is indirect, from the zone-boundary point k = (0.5, 0, 0) to a point near k = (0.49, 0.33, 0). At their nearest, the two edges' k-points lie 0.30 Å⁻¹ apart. The least direct gap lies at a point near k = (0.5, 0.3, 0). Here k is in the reciprocal axes of the conventional cell."], "on_the_method": {"known_error": "On compounds with a large volume per atom in our tests, it missed measured formation enthalpies by 0.06 eV per atom and volumes by 1.7% on average. Its competing phases and elements may have used any of our builds. Put on one zero, their energies agreed within 0.13 meV per atom in nine of ten, but about one magnetic run in fifty ended in another state."}}, "run_times": {"relaxation_and_ground_state": ["The learned potential PET-MAD, first guess at the structure, which DFT may not use (14 atoms): 9 s on 4 vCPUs (AMD EPYC).", "r²SCAN+rVV10 single point (14 atoms, 24 k-points, spin-polarised): 28 s on 4 vCPUs (Intel Xeon).", "r²SCAN+rVV10 relaxation, 2 runs (14 atoms): 7 s (24 k-points, 10 steps) and 17 s (96 k-points, 2 steps) on 16 vCPUs.", "r²SCAN+rVV10 single point with band energies, 2 runs (14 atoms, 24 k-points): 8 s (bands at 58 k-points) and 26 s (bands at 86 k-points) on 16 vCPUs (Intel Xeon).", "r²SCAN+rVV10 single point with band energies (14 atoms, 24 k-points, bands at 17 k-points): 21 s on 4 vCPUs (Intel Xeon).", "Together these used 19 vCPU-minutes."]}}